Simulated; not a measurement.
{"formula": "TaIr5Al4", "space_group": "P4/mmm", "property": "electric field gradients and quadrupole couplings", "method": {"name": "r²SCAN", "program": "dft", "known_error": "These runs use's own PAW data, which differ from the ground state's."}, "notes": ["The gradients are for atoms at rest. Vzz is the tensor's principal value of largest size. A coupling is the size of eQVzz/h, for the isotope's tabulated quadrupole moment Q (Stone, IAEA, INDC(NDS)-0833, 2021). A site's number counts its element's sites in the structure's order.", "Spin–orbit coupling is left out, which can move the gradients at and beside Ta and Ir. In our tests it moved some heavy elements' by next to nothing, and Bi's in Bi₂Se₃ by over half."], "caution": "Some of these results are doubtful; see the notes after them.", "structure": {"cell": {"a": 2.938, "c": 16.06}, "sites": [["Ta", "1a", 0, 0, 0], ["Ir", "1d", 0.5, 0.5, 0.5], ["Ir", "2h", 0.5, 0.5, 0.1191], ["Ir", "2h", 0.5, 0.5, 0.3113], ["Al", "2g", 0, 0, 0.2129], ["Al", "2g", 0, 0, 0.4047]], "relaxed_in": "r²SCAN", "starting_structure": "a calculated one from the Alexandria database"}, "values": {"sites": {"Ta": {"Vzz_1e21_V_per_m2": 1.94, "asymmetry": 0.0, "isotope": "181Ta", "quadrupole_coupling_size_MHz": 148, "highest_NQR_line_MHz": 31.8}, "Ir1": {"Vzz_1e21_V_per_m2": 7.1, "asymmetry": 0.0, "Vzz_axis": "along c", "isotope": "191Ir", "quadrupole_coupling_size_MHz": 140, "highest_NQR_line_MHz": 70.1}, "Ir2": {"Vzz_1e21_V_per_m2": 1.07, "asymmetry": 0.0, "Vzz_axis": "along c", "isotope": "191Ir", "quadrupole_coupling_size_MHz": 21.1, "highest_NQR_line_MHz": 10.6}, "Ir3": {"Vzz_1e21_V_per_m2": 6.45, "asymmetry": 0.0, "Vzz_axis": "along c", "isotope": "191Ir", "quadrupole_coupling_size_MHz": 127, "highest_NQR_line_MHz": 63.7}, "Al1": {"Vzz_1e21_V_per_m2": -0.12, "asymmetry": 0.0, "isotope": "27Al", "quadrupole_coupling_size_MHz": 0.424, "highest_NQR_line_MHz": 0.127}, "Al2": {"Vzz_1e21_V_per_m2": 0.03}}}, "ground_state": {"method": "r²SCAN", "program": "dft", "energy_above_hull_meV_per_atom": 0, "magnetic_order": "none"}, "notes_on_the_results": {"notes": ["By Löwdin's projections in the DFT code, Ir1's d orbitals hold 8.19 electrons, and dxy + dx²−y² − (dxz + dyz)/2 − dz² is +0.01, with z along the axis of Vzz; Ir2's d orbitals hold 8.06 electrons, and dxy + dx²−y² − (dxz + dyz)/2 − dz² is −0.06, with z along the axis of Vzz; Ir3's d orbitals hold 8.20 electrons, and dxy + dx²−y² − (dxz + dyz)/2 − dz² is −0.02, with z along the axis of Vzz. These counts move charge from anions to cations, so they compare only between sites with like neighbours, and to about 0.03 electron. A positive imbalance makes Vzz more positive, but uneven p orbitals, which aren't counted, often outweigh it.", "The gradient at Ir1, Ir2 and Ir3 is less sure than the known error says.", "At Ta, Al1 and Al2, a coarser mesh of k-points may change the gradient by up to a quarter, or by 0.04 × 10²¹ V/m² where it is small.", "At Al2 the asymmetry comes out as 0.00, and 27Al's coupling and highest NQR line as 0.117 and 0.035 MHz. Only Vzz is given as a value, and it shows only that the gradient is near zero, since in a metal so small a one may be mostly the k-mesh's noise."]}, "run_times": {"this_property": ["r²SCAN single point with electric field gradients (10 atoms, 2,904 k-points): 65 s on 4 vCPUs (Intel Xeon).", "r²SCAN single point with electric field gradients on a coarser k-mesh as a check (10 atoms, 1,350 k-points): 85 s on 4 vCPUs (Intel Xeon).", "r²SCAN single point (10 atoms, 676 k-points): 19 s on 4 vCPUs (AMD EPYC).", "Together these used 11 vCPU-minutes."]}}